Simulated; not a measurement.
{"fragment": "SiH3SiHSiH3", "formula": "Si3H7", "covered_by": "CO*, 4 in the cell, or 3.0 a nm²", "face": "Mo₃Si(110)", "about": "Part of a network of reactions for the thermal atomic layer deposition of Mo3Si on itself. The slab was cut from the crystal at rev-vdW-DF2's lattice (a = 4.891 Å), and is 6.7 Å thick, with its lowest 44% of atoms held and Si outermost. In rev-vdW-DF2 it had the lowest surface energy of 15 endings of 5 low-index faces that aren't polar, each in its smallest cell, at chemical potentials midway between those of the film's equilibria with its two neighbouring solids. In rev-vdW-DF2's tests of this slab with Cl, CO and an adatom, a finer k-mesh than the energies' moved an energy of adsorption by up to 0.008 eV (0.5%), a wider cell (where the site was the same) by 0.005 eV (0.3%), and more held layers by 0.05 eV (3.1%), where the percentages are of those energies' mean size.", "method": "Plane-wave PAW DFT in our DFT code. rev-vdW-DF2 made the structures and vibrations, from starts that learned potentials proposed, and r²SCAN+rVV10, optB88-vdW and RPBE are single points on those structures. optB88-vdW is close kin to rev-vdW-DF2, so their agreement shows little. RPBE has no dispersion, so it binds large fragments too weakly, to the slab and to each other. A star marks what is adsorbed. Energies are electronic, with no zero-point energy unless they say so. PET-MAD ran with D3 dispersion. The slab is Mo48Si24, with its lowest 32 atoms held, in a cell of 1.35 nm² by 25 Å, with a dipole correction. Its k-mesh is 2×2 shifted for structures and 3×3 shifted for energies, which are extrapolated from a Gaussian smearing of 0.2 eV. Each energy had a search for lower electronic states. rev-vdW-DF2's also tested for a magnet, and the other methods have spin only where it found one. In a bond or a structure the slab's atoms are marked (s) and the layer's (l), and z is from the slab's highest atom under the layer alone. Atoms count as bonded within 1.22 times the sum of their covalent radii plus 0.1 Å, and hollows of different stacking aren't told apart. Wavenumbers are with the slab held still, so by the reduced mass the stretch of a bond to one of its atoms is too low, by up to about half where that atom is much the lighter. The layer is held still too, so the stretch of a heavy atom's bond to one of its light atoms can be several times too low. The layer's copies are spectators, and whatever the equation names is added to them. Every structure has that same count, which stay whole on the slab but are arranged anew, and its energy is taken against the layer alone, as its own search arranged it, which needn't be the lowest way. What is added can squeeze the spectators into the rest of a small cell, which can cost more than on a wide face at this coverage. Only a metal atom that is added, bare or in a complex, may bond to spectators, and not if one of its ligands is their like. Any other bond to one counts as another species, and so as another step. Whether such a layer would form, or last at a process's temperature, isn't tested here.", "the_layer_alone_in_rev-vdW-DF2": {"copies_by_their_bonds": {"C to 1 Mo": 4}}, "known_errors": ["Against 9 binding energies of H, O and small molecules on Ru, Rh and Ir, derived from measurements, the mean absolute error was 0.33 eV (29% of the mean size) in rev-vdW-DF2, 0.49 (43%) in r²SCAN+rVV10, 0.33 (29%) in optB88-vdW and 0.29 (25%) in RPBE. In rev-vdW-DF2, all of them were too strong. RPBE's error is mostly that of NH₃ and two alkanes, which it binds too weakly or not at all. In rev-vdW-DF2, 7 differences between them of over 0.2 eV (0.61 on average) were 25% off, and 100% had the right sign. So rev-vdW-DF2 missed our pass mark (0.2 eV and 25%, with differences under 50% off and 85% right in sign). Trends between faces are barely tested. No measured case had a halogen, a precursor or a large ligand, or was on Mo or a compound.", "That check is of clean faces. Among spectators only two values were checked, water's binding among O on Ru and CO's barrier to burning among O on Rh (with 0.44 of a layer, against the measured 0.5), and the mean absolute error was 0.18 eV (20% of the mean size) in rev-vdW-DF2, 0.33 (37%) in r²SCAN+rVV10, 0.18 (21%) in optB88-vdW and 0.27 (30%) in RPBE. These are too few for a pass.", "A lower arrangement may exist. A fragment that is no step's reactant has seldom had such a start.", "Of 161 random states and tops on covered faces, a search twice as long from another seed found one lower by over 0.1 eV for 29 (18%), by 1.12 eV at most, and only a higher one for 25. It found one for 1 of the 2 that had none.", "In 14 random cases with no spin in the narrower cells, VASP's r²SCAN+rVV10 gave the saddles' heights over their two ends within 0.008 eV of this program's on average (1.0% of their mean size), and 0.04 eV at worst."], "search": "The learned potential PET-MAD relaxed 64 starts, and then 48 changes to the lowest. Some were set aside, as it bonded to a spectator (8 starts); it broke up (4 starts). Another learned potential relaxed the lowest again. DFT relaxed 5 of the proposed structures.", "reaction": "3 SiH4(g) → SiH3SiHSiH3* + 2.5 H2(g)", "its_energy_eV": {"covered": {"rev-vdW-DF2": -2.11, "r²SCAN+rVV10": -2.23, "optB88-vdW": -1.87, "RPBE": -1.04, "range": "1.19 eV, 66% of their mean size (0.36 eV without RPBE)", "signs": "agree"}, "clean": {"rev-vdW-DF2": -2.1, "r²SCAN+rVV10": -2.21, "optB88-vdW": -1.83, "RPBE": -1.09}}, "rise_from_the_clean_face_eV": {"rev-vdW-DF2": -0.01, "r²SCAN+rVV10": -0.01, "optB88-vdW": -0.03, "RPBE": 0.05, "range": "0.08 eV, of values near zero (0.02 eV without RPBE)", "signs": "too near zero to tell"}, "in_rev-vdW-DF2": {"bonded": "Si to 2 Mo and 1 Si; H to 1 Mo (×2); Si to 2 Mo and 2 Si", "bonded_on_the_clean_face": "Si to 2 Mo and 2 Si; H to 1 Mo (×2); Si to 2 Mo and 1 Si", "bonds_to_the_slab_Å": {"Si5–Si(s)": [2.3], "Si5–Mo(s)": [2.53, 2.66], "H6–Mo(s)": [1.86], "Si7–Mo(s)": [2.6, 2.67], "Si7–Si(s)": [2.74, 2.81], "H8–Mo(s)": [1.83]}, "own_bonds_Å": {"Si1–H2": 1.49, "Si1–H3": 1.49, "Si1–H4": 1.49, "Si1–Si5": 2.35, "Si5–H6": 1.67, "Si5–Si7": 2.71, "Si7–H8": 1.69, "Si7–H9": 1.5, "Si7–H10": 1.52}, "bader_charge_e": -0.31, "bader_charges_e": {"Si1": 2.15, "Si5": 0.2, "Si7": 1.57}, "work_function_eV": {"the_layer_alone": 5.27, "with_it": 4.88}, "wavenumbers_cm-1": "59 60 102 141 155 184 234 274 283 469 472 486 493 504 536 642 705 825 901 913 923 1201 1255 1389 1492 1976 2076 2155 2174 2176", "to_the_nearest_spectators_Å": ["H3–O(l) 3.65", "Si7–C(l) 3.83", "H4–O(l) 4.29"], "structure_Å": "Si1 0.00 0.00 3.79; H2 -0.17 1.14 4.73; H3 -1.11 -0.98 3.95; H4 1.32 -0.65 4.01; Si5 -0.09 0.73 1.56; H6 1.46 1.34 1.44; Si7 -1.93 2.71 1.70; H8 -2.55 4.25 1.38; H9 -2.97 2.41 2.74; H10 -0.72 3.13 2.54; Mo(s) -1.58 1.24 -0.41; Mo(s) 1.55 1.42 -0.41; Si(s) 0.00 -0.94 -0.02; Mo(s) -2.40 4.22 -0.45; Si(s) -4.01 1.99 -0.03; Si(s) 0.02 3.44 -0.08; O(l) -2.40 -4.17 2.74; C(l) -5.54 3.98 1.60; O(l) 5.35 -1.42 2.76"}, "run_times": ["a search for a fragment's layers with the learned potential PET-MAD (112 atoms): 2,717 s on 16 vCPUs (AMD EPYC).", "anneals by molecular dynamics, and relaxations with a learned potential, and not DFT (80 atoms): 145 s on one shared H100.", "relaxations with a learned potential, and not DFT, 2 runs (80 to 90 atoms): 2 s each on one shared H100.", "rev-vdW-DF2 relaxation of a slab in our DFT code, 9 runs (80 to 90 atoms): 59 to 366 s each on 16 vCPUs (AMD EPYC, Intel Xeon).", "rev-vdW-DF2 single point on a slab in our DFT code, with a search for lower electronic states, 4 runs (80 to 90 atoms): 67 to 527 s each on 16 vCPUs (AMD EPYC, Intel Xeon).", "a search for a fragment's poses with the learned potential PET-MAD (82 atoms): 617 s on 16 vCPUs (AMD EPYC).", "a search for a fragment's poses among spectators with the learned potential PET-MAD (90 atoms): 427 s on 16 vCPUs (AMD EPYC).", "r²SCAN+rVV10 single point on a slab in our DFT code, with a search for lower electronic states, 2 runs (80 to 90 atoms): 138 to 237 s each on 16 vCPUs (AMD EPYC, Intel Xeon).", "optB88-vdW single point on a slab in our DFT code, with a search for lower electronic states, 2 runs (80 to 90 atoms): 58 to 110 s each on 16 vCPUs (AMD EPYC, Intel Xeon).", "RPBE single point on a slab in our DFT code, with a search for lower electronic states, 2 runs (80 to 90 atoms): 67 to 137 s each on 16 vCPUs (Intel Xeon).", "rev-vdW-DF2 force constants of an adsorbate by finite differences in our DFT code, 2 runs (90 atoms): 422 to 616 s each on 16 vCPUs (AMD EPYC, Intel Xeon)."]}